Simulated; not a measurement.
{"material": "amorphous La₆₀Zr₄₀ oxide", "nominal_atomic_percent": {"La": 22.22, "O": 62.96, "Zr": 14.81}, "how_its_cells_were_made": "The learned potential PET-MAD-S 1.6 cooled 6 melts of about 99 atoms (starting temperature 3900 to 4500 K) at 95 to 300 K/ps, with its pressure corrected to DFT's, to 45% of their starting temperature, and then to 300 K in a few ps. VASP, in r²SCAN+rVV10 without spin, then relaxed each glass's atoms and volume at 0 K. Springs kept the hot anions from pairing. So fast a quench leaves more disorder than a real glass has, and the composition may really crystallise or unmix.", "cell": "Number 5 of 6. One cell's values scatter about the glass's.", "atoms_in_the_cell": {"La": 22, "O": 63, "Zr": 15}, "structure": {"method": "A learned potential's quench, last relaxed in r²SCAN+rVV10 by our DFT code.", "cubic_cell_side_angstrom": 11.468, "positions_angstrom": {"La": [[7.4, 0.05, 5.31], [4.06, 2.32, 4.23], [4.2, 7.1, 2.03], [0.56, 7.18, 3.99], [3.91, 2.62, 0.45], [6.81, 9.81, 1.75], [4.47, 9.29, 4.73], [9.62, 5.06, 1.71], [6.25, 0.64, 9.91], [10.13, 10.39, 2.85], [6.74, 7.19, 10.67], [0.2, 2.21, 2.96], [0.32, 3.48, 10.35], [9.57, 5.81, 8.63], [1.3, 11.21, 9.37], [7.46, 7.25, 5.04], [6.41, 3.47, 7.27], [0.04, 8.01, 11.18], [9.71, 1.34, 7.69], [1.26, 0.02, 5.57], [2.7, 6.16, 9.76], [3.9, 5.71, 5.8]], "O": [[5.73, 2.92, 10.63], [0.23, 5.99, 9.9], [6.1, 2.47, 2.82], [4.23, 9.55, 1.69], [10.65, 10.01, 10.17], [9.56, 4.32, 10.78], [1.42, 8.48, 9.13], [0.4, 2.25, 5.36], [0.33, 8.98, 1.99], [9.91, 8.09, 7.64], [10.15, 11.25, 5.0], [11.01, 4.86, 4.6], [6.67, 9.43, 4.14], [0.09, 3.8, 1.29], [8.34, 2.35, 5.93], [7.87, 0.21, 3.0], [9.0, 10.02, 0.86], [10.89, 1.28, 9.85], [4.87, 1.74, 8.27], [7.53, 4.02, 1.24], [2.45, 3.0, 2.45], [5.45, 6.47, 3.88], [8.12, 5.3, 6.44], [6.23, 9.78, 11.02], [3.63, 0.06, 4.95], [7.31, 5.18, 9.44], [8.43, 11.22, 9.53], [0.66, 9.01, 5.65], [2.78, 3.5, 5.97], [7.89, 2.42, 8.85], [5.44, 7.66, 6.26], [4.28, 10.52, 9.01], [6.96, 8.48, 8.64], [2.09, 10.09, 0.01], [2.35, 6.86, 0.57], [4.3, 4.47, 8.03], [2.41, 4.34, 11.27], [3.44, 7.19, 7.72], [5.47, 4.08, 4.91], [10.37, 3.88, 7.1], [9.62, 8.44, 4.52], [4.74, 4.83, 1.66], [8.62, 10.44, 7.1], [4.5, 7.93, 10.08], [0.04, 6.32, 1.84], [8.09, 5.33, 3.72], [3.11, 9.62, 6.82], [2.36, 2.0, 9.94], [9.07, 7.62, 10.25], [2.42, 0.97, 7.41], [5.62, 1.43, 5.9], [11.39, 10.92, 7.46], [10.23, 0.96, 1.5], [4.55, 0.37, 0.07], [7.98, 1.48, 0.11], [1.41, 6.28, 6.21], [9.32, 3.02, 3.22], [2.43, 5.78, 3.38], [1.18, 11.42, 3.05], [5.74, 10.27, 6.76], [6.61, 7.48, 1.45], [2.59, 8.56, 3.53], [1.38, 4.01, 8.22]], "Zr": [[4.99, 8.66, 8.02], [2.06, 9.91, 2.07], [1.73, 5.06, 1.62], [0.77, 4.13, 6.2], [7.99, 1.98, 2.1], [6.21, 4.63, 2.99], [7.64, 3.56, 10.58], [3.06, 2.85, 8.2], [10.19, 9.53, 6.15], [9.65, 0.12, 11.15], [1.73, 8.17, 7.23], [9.18, 4.07, 5.23], [4.33, 0.2, 7.02], [4.18, 9.89, 11.03], [8.85, 9.29, 8.98]]}}, "density": {"method": "The volume that VASP's r²SCAN+rVV10 gave after the learned potential's quench.", "known_error": "It was 4% from the measured density (root mean square) in 45 oxide glasses and dense films.", "g_per_cm3": 5.98}, "thermal_conductivity": {"method": "Calculated by the harmonic theory of Allen and Feldman, in r²SCAN+rVV10 without spin, by our plane-wave PAW DFT code. That relaxed the cell's atoms again at its volume, to 0.003 eV/Å, and found its force constants by perturbation theory, at 500 eV and Γ. They were interpolated to 4×4×4 wavevectors, with the long-ranged forces of the Born charges. A mode's diffusivity sums its couplings to the others by the heat flux, and we gave that sum's delta function a Gaussian's standard deviation of 0.93 meV, which is four spacings of the lower half of the modes. The modes have Bose–Einstein statistics, and the structure is frozen at every temperature. Anharmonicity, the long free paths of sound waves, any electrons' heat and a film's interfaces are left out.", "known_error": "It usually reads low, and it failed its check on films. For about 55 bulk oxide glasses at room temperature, it gave a median 0.8 of the measured value, and 0.65 to 1.1 for eight in ten. About a quarter of those were measured as diffusivities, which we multiplied by our own heat capacities. For 19 oxide and nitride films the median was 0.8 too, but that range was 0.5 to 1.6, and it predicted the changes between one laboratory's films no better than assuming none. In–Zn and In–Ga–Zn oxides read 0.45 to 0.75, and no oxide of Hf or Zr could be checked. Other temperatures are nearly unchecked, and the cold values can be much lower still, as Si₃N₄'s was at 100 K.", "at_300_k_w_per_m_k": 0.765, "along_x_y_and_z_at_300_k_w_per_m_k": [0.746, 0.773, 0.776], "by_temperature_w_per_m_k": {"100 K": 0.41, "150 K": 0.557, "200 K": 0.656, "250 K": 0.721, "300 K": 0.765, "400 K": 0.817, "500 K": 0.844, "600 K": 0.86}}, "dielectric_response": {"method": "Perturbation theory in r²SCAN+rVV10 by our DFT code, on a shifted 2×2×2 mesh, with the ions' part from the harmonic modes at Γ. One soft mode can dominate that part in a cell.", "known_error": "These weren't themselves checked against measurements. In 356 oxide cells both constants were a median 2% above those of a method in VASP, whose static constant erred by about 25% against measured oxides. That one was 1.6 to 1.8 times too high for five of nine films with much La or Zr, and only 0.4 to 0.6 of the four highest measured constants, those of Nb₂O₅, SrTa₂O₆, LaLuO₃ and a bismuth borate.", "electronic_dielectric_constant": 4.39, "static_dielectric_constant": 22.9, "mean_born_charges_e": {"La": 4.16, "O": -2.6, "Zr": 4.82}}, "notes_on_the_results": {"remarks": ["3 of the 6 melts showed Bragg peaks at first, and ended amorphous only when cooled again, faster."]}, "run_times": ["r²SCAN+rVV10 relaxation, perturbation theory with a field and Allen–Feldman sums in our DFT code (100 atoms): 452 s on 16 vCPUs (AMD EPYC)."]}